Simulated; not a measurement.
{"formula": "Ti3SIBr6", "space_group": "P3m1", "property": "band gap", "method": {"name": "HSE06, without phonons or spin–orbit coupling, but for the values that name the coupling", "program": "dft", "known_error": "In our tests on 44 magnetic insulators of 3d metals, HSE06 missed the measured gap, mostly an edge of absorption, by 0.7 eV on average, and was usually too wide."}, "notes": ["The least direct gap is taken within one spin.", "HSE06 can hold up moments and open a false gap in a compound that is really a metal, as many with one d electron or a mixed valence are.", "That is with the moments along c, and is only an estimate, since a magnet's band edges may be other states in the two methods.", "The remaining notes are on the crystal's structure and ground state.", "r²SCAN+U+rVV10 can choose the wrong magnetic order, or give one to a crystal that really has none.", "A U can give moments to a compound with one d electron that really has none, as it does the metal SrVO₃, and VO₂, whose ions really pair."], "caution": "The crystal's structure or ground state is in some doubt; see the notes after the results.", "structure": {"cell": {"a": 7.509, "c": 6.3}, "sites": [["Ti", "3d", 0.1571, 0.8429, 0], ["S", "1a", 0, 0, 0.2061], ["I", "1b", "1/3", "2/3", 0.7192], ["Br", "3d", 0.4966, 0.5034, 0.2202], ["Br", "3d", 0.8386, 0.1614, 0.7525]], "relaxed_in": "r²SCAN+U+rVV10 (U = 1.4 eV on Ti)", "starting_structure": "a calculated one, made by putting other elements into a structure from the Materials Project or the Crystallography Open Database and relaxing it with the learned potential PET-OMat"}, "values": {"band_gap_eV": 1.91, "gap_type": "indirect", "valence_top_at": "K", "conduction_bottom_at": "A", "least_direct_gap_eV": 2.14, "least_direct_gap_at": "A", "band_gap_with_spin_orbit_eV": 1.9, "sizes_of_the_largest_moments_within_atomic_spheres_μB": {"Ti": 0.84}}, "ground_state": {"method": "r²SCAN+U+rVV10", "program": "dft", "energy_above_hull_meV_per_atom": 24, "band_gap_eV": 1.17, "band_gap_with_spin_orbit_eV": 1.17, "magnetic_order": "ferromagnetic", "kind_of_order_is_decided_in_this_method": false}, "notes_on_the_results": {"notes": ["Both edges belong to the majority spin.", "The gap with spin–orbit coupling is HSE06's, less the 0.01 eV that the coupling takes from the gap in r²SCAN+U+rVV10 on this structure.", "The remaining notes are on the crystal's structure and ground state.", "The magnetic order is undecided, since an order that lay near or below parallel spins in rougher runs has no final run on this structure.", "Relaxing the crystal in its magnetic order failed or led to another order, so its structure is not its own minimum.", "A distortion to a lower symmetry shifts atoms by up to 0.01 Å, which is averaged out in the structure that is given."]}, "run_times": {"this_property": ["HSE06 single point with band energies (11 atoms, 36 k-points, bands at 6 k-points, spin-polarised): 3.9 min on 16 vCPUs (Intel Xeon)."]}}